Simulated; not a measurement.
{"formula": "Ti2NbSi", "space_group": "Cmcm", "property": "orbital make-up of the electronic states", "method": {"name": "r²SCAN, with Löwdin's projections of the states", "program": "our DFT code", "known_error": "In our tests on 61 crystals, our DFT code and VASP agreed within 0.05 eV on a centre and 1 point on a share nine times in ten, but another choice of orbitals often changes a share by 10 to 60% of itself, and typically moves a centre by 0.1 eV, or by 0.3 for an early metal's d and 0.7 for a metal's p."}, "notes": ["Our DFT code projects the states on free atoms' orbitals, made orthogonal by Löwdin's method, and our own script averages over energy, so counts and shares are approximate.", "A shell's centre is the mean energy of the middle 80% of its filled states, over all its element's atoms, and its marks are the means around their 10% and 90% points. Its count includes its share of the bonds, so a formally empty shell has one too.", "Energies are from the Fermi level, and states are counted down to −17 eV. A shell may have gaps between its marks, so its centre is a mean and needn't be a level. Weight in a distant band can pull a mark far out, and the centre too.", "Densities of states are of both spins, and are converged to about 5%, except beside narrow peaks and in dips. Those at the Fermi level are averaged over about 0.1 eV, so beside a steep edge they take in its tail.", "The rest of the states lies in shells that aren't named, such as most elements' outer s, or in no orbital, as between the atoms. Most metals' empty p shells aren't projected on, so their neighbours' counts and shares take in part of that weight."], "values": {"filled_shells": {"Ti 3d": {"electrons_per_atom": 2.9, "centre_eV": -1.39, "lower_mark_eV": -3.8, "upper_mark_eV": -0.3}, "Nb 4d": {"electrons_per_atom": 4.4, "centre_eV": -1.68, "lower_mark_eV": -4.1, "upper_mark_eV": -0.5}, "Si 3p": {"electrons_per_atom": 3.1, "centre_eV": -2.99, "lower_mark_eV": -4.6, "upper_mark_eV": -1.1}}, "states_at_the_fermi_level_per_eV_per_atom": 0.66, "mean_states_per_eV_per_atom_in_ranges_from_the_fermi_level": {"−1.5 to 0 eV": 1.18, "−0.3 to 0 eV": 0.86, "0 to 0.3 eV": 0.51, "0 to 1.5 eV": 0.85}, "shares_at_the_fermi_level_percent": {"Ti 3d": 66, "Nb 4d": 24, "Si 3p": 4, "the rest": 6}, "states_at_the_fermi_level_per_eV_per_atom_of_its_element": {"Ti 3d": 0.88, "Nb 4d": 0.63, "Si 3p": 0.096}}, "structure": {"cell": {"a": 3.443, "b": 9.725, "c": 7.793}, "sites": [["Ti", "8f", 0, 0.1356, 0.0404], ["Nb", "4c", 0, 0.4427, 0.25], ["Si", "4c", 0, 0.7327, 0.25]], "relaxed_in": "r²SCAN", "starting_structure": "a calculated one from the Alexandria database"}, "ground_state": {"method": "r²SCAN", "program": "our DFT code", "energy_above_hull_meV_per_atom": 26, "magnetic_order": "none"}, "notes_on_the_results": {"notes": ["Within 1.5 eV of the Fermi level the density of states, per eV and atom and averaged over about 0.1 eV, is highest (1.74) at −1.15 eV. It stays above half of that from −1.53 to −0.18 eV, which reaches beyond those 1.5 eV. Within 1.5 eV of the Fermi level it is lowest (0.44) at +0.25 eV."]}, "run_times": {"this_property": ["Our DFT code, r²SCAN single point with density of states (8 atoms, 605 k-points, 3,600-point k-mesh for the density of states): 27 s on 16 vCPUs (AMD EPYC)."]}}